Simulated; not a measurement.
{"series": "Guests making the same hops into vacancies of amorphous Ta₄N₅, in which only the guest changes", "guest": "Cu", "host": "amorphous Ta₄N₅", "what": "One Cu atom on a site of Ta, hopping into a vacancy of that site's element beside it. A real glass needn't diffuse by vacancies, which can close up, above all when it's warm.", "method": "Plane-wave PAW DFT in our DFT code, in neutral cells at the host's own lattice, with a Gaussian smearing of 0.1 eV and no vibrational terms. r²SCAN relaxed the atoms to about 0.025 eV/Å, and ran climbing-image elastic bands to 0.06, at the one k-point (¼, ¼, ¼) and without the program's default test that a top has only one unstable direction. Its energies are single points with a search for lower electronic states, on a shifted 2×2×2 mesh, with a smooth cutoff centred on 510 eV, and are extrapolated to no smearing. PBEsol and RPBE have the same structures, scaled to the host's volume in that functional, with no relaxation or search of their own, so a very low barrier can come out negative. They start from r²SCAN's state, or for a foreign guest from V to Ni afresh, with a moment on it.", "search": "The learned potential PET-MAD-S 1.6 tried 24 random vacancies, each with up to three of its nearest like atoms. 24 stayed open at both ends of a hop with a barrier, and each took its easiest such hop. r²SCAN ran 12 of them for the host's own atom, and these are among those that it confirmed. So they aren't a fair sample of all its sites, and probably favour that atom over a guest. A guest starts from that atom's band. The potential also relaxed three bowed paths for it, and r²SCAN ran the lowest that went another way, if that was about as low. Other neighbours' hops, and the vacancy's way back round the guest, weren't tried.", "definitions": "The substitution energy is that of exchanging a host atom for the guest, with both elements as reservoirs. It and the binding count from any lower state to which the host relaxed once its atom was put back (host_settled_by_eV). A vacancy's formation energy is against its own element too. The binding is positive where the guest makes the vacancy cheaper to form. The barrier is the path's top over its start. The activation over the host's own atom is the guest's barrier, less that atom's on the same hop and less the binding. An element's reference is its crystal, relaxed in each functional: face-centred cubic Cu; body-centred cubic Ta. A rate is (kT/h) exp(−barrier/kT), with that prefactor assumed, for a guest that is already at the start. It ignores the hop back, and so is no rate of diffusion. Neighbours lie within 0.45 Å of the sum of the two covalent radii. Charges and volumes are Bader's, and are null where the program warned of unstable basins at or beside the guest, and for Be, whose charges proved erratic. Moments are Hirshfeld's, and in a host that is otherwise no magnet a small one on the cell alone may be an artefact. atoms_near lists those within 3.6 Å of the guest, by their x, y and z from it in Å. band is at the one k-point, and gives each image's distance of the guest from its start in Å, and its energy in eV. Of the other bands, an unfinished one was usually stopped as too high, so its top is no saddle, and one to no well ends under 0.05 eV below its top. band's_warnings are the program's own codes. estimated_change_at_a_relaxed_volume_eV comes from the pressures and the bulk modulus, and isn't included in any value.", "lab_check": "This sort of host hasn't been checked. In metallic glasses, changes between guests in the main method's mean activation over the host's own atom missed those in measured activation energies of diffusion by 105% of their size.", "known_errors": "Sites differ, and one guest's barriers in one host scatter by a median 60% of their mean. A missed path leaves a barrier too high. Twice as many bowed paths from another seed moved 48 barriers by a mean of 0.000 eV (0.0% of their mean size). Going from the one k-point to the mesh moved 1309 barriers of voids and vacancies by a mean of 0.05 eV (5% of their mean size), and a 3×3×3 mesh then moved 16 voids' barriers by a mean of 0.02 eV (1% of their mean size). VASP's r²SCAN, on the same structures, differed from 23 barriers by a mean of 0.005 eV (0.5% of their mean size). The test of a top's order left 13 voids' barriers unchanged, 12 of them in metallic glasses. Three more, in trial cells of nitrides, gave no comparison, as the repeat found a lower start. No larger cell was tried.", "the_host": {"cells": "3 periodic cells with no surface, chosen from four or five for a low energy and no strong Bragg peak, though so small a cell can be partly ordered or demixed. Learned potentials quenched them from the melt (NEP89, under 1 GPa, at about 600 K/ps), with springs to keep hot anions from pairing. The learned PET-MAD-S 1.6 annealed each briefly and kept whichever of 330 or more local disturbances, swaps of unlike atoms among them, lowered it, and r²SCAN relaxed it to about zero stress. Such a glass can still settle further, and a deposited film can be more porous, less pure or crystalline.", "atoms_in_a_cell": {"N": 65, "Ta": 52}, "in_r²SCAN_without_spin": {"density_g_cm3": 12.26, "one_cell's_rough_bulk_modulus_GPa": 240, "states_at_the_Fermi_level_per_eV_and_atom": 0.22, "mean_Bader_charges_e": {"N": -1.66, "Ta": 2.08}}}, "over_the_hops": {"on_Ta_sites": {"substitution_energy_eV": {"count": 4, "mean": {"r²SCAN": 1.84, "PBEsol": 2.24, "RPBE": 1.8}, "r²SCAN's_range": [0.95, 2.68], "r²SCAN's_standard_error": 0.35, "methods'_agreement_beyond_0.05_eV": {"on_each_member's_sign": {"agree": 4, "disagree": 0}, "on_each_pair's_order": {"agree": 5, "disagree": 0, "too_close_to_tell": 1}}}, "binding_to_the_vacancy_eV": {"count": 1, "mean": {"r²SCAN": -0.84, "PBEsol": -0.96, "RPBE": -0.77}, "methods'_agreement_beyond_0.05_eV": {"on_each_member's_sign": {"agree": 1, "disagree": 0}}}, "barrier_eV": {"count": 1, "mean": {"r²SCAN": 0.45, "PBEsol": 0.39, "RPBE": 0.4}, "methods'_agreement_beyond_0.05_eV": {"on_each_member's_sign": {"agree": 1, "disagree": 0}}}, "activation_over_the_host's_own_atom_eV": {"count": 1, "mean": {"r²SCAN": -0.09, "PBEsol": -0.05, "RPBE": -0.11}, "methods'_agreement_beyond_0.05_eV": {"on_each_member's_sign": {"agree": 0, "disagree": 0, "too_close_to_tell": 1}}}}}, "hops": [{"hop": 1, "cell": 1, "between_sites_of": "Ta", "no_barrier": "From both sites the guest relaxed to within 1 Å of one place, so it makes no hop between them.", "no_binding": "The guest's places with and without the vacancy are 1.1 Å apart, so the difference between two sites might count as binding.", "substitution_energy_eV": {"r²SCAN": 2.68, "PBEsol": 3.15, "RPBE": 2.63}, "barrier_of_the_host's_own_atom_eV": {"r²SCAN": 1.34, "PBEsol": 1.49, "RPBE": 1.34}, "vacancy's_formation_energy_with_no_guest_eV": {"PBEsol": 1.95, "RPBE": 0.97}, "in_r²SCAN": {"with_no_vacancy": {"distance_from_the_site_Å": 0.5, "neighbours": {"N": {"count": 4, "shortest_Å": 2.03, "mean_Å": 2.06}, "Ta": {"count": 7, "shortest_Å": 2.7, "mean_Å": 3.01}}, "charge_e": 0.65, "volume_Å³": 10.9, "moment_μB": 0.0}, "at_the_start": {"neighbours": {"N": {"count": 3, "shortest_Å": 1.85, "mean_Å": 1.98}, "Ta": {"count": 6, "shortest_Å": 2.94, "mean_Å": 3.22}}, "charge_e": 0.74, "volume_Å³": 12.8, "moment_μB": 0.0, "atoms_near": "N -0.60 1.23 -1.25; N 0.45 -1.36 1.25; N 1.07 1.46 1.19; N -0.11 -2.31 -1.40; Ta 1.47 0.03 2.55; Ta 1.25 -2.76 0.07; N -2.55 -0.31 1.76; Ta -1.32 -1.62 2.31; N 2.44 1.28 -1.49; N -1.70 2.59 1.10; Ta 0.81 2.65 -1.80; N 2.64 -1.65 -1.20; Ta -1.78 1.34 2.61; Ta -2.10 2.53 -1.08; N -0.39 -0.32 3.48; Ta 2.80 2.14 0.41"}}}, {"hop": 2, "cell": 1, "between_sites_of": "Ta", "no_barrier": "The guest hardly rests at its start, as its path rises by under 0.05 eV, on the band or in the single points.", "no_binding": "The guest's places with and without the vacancy are 2.0 Å apart, so the difference between two sites would count as binding.", "doubts": ["At the start, the guest lies over 1 Å from its place in the hop of the host's own atom."], "substitution_energy_eV": {"r²SCAN": 1.79, "PBEsol": 2.24, "RPBE": 1.69}, "barrier_of_the_host's_own_atom_eV": {"r²SCAN": 0.24, "PBEsol": 0.23, "RPBE": 0.36}, "vacancy's_formation_energy_with_no_guest_eV": {"r²SCAN": 3.36, "PBEsol": 3.97, "RPBE": 2.84}, "host_settled_by_eV": {"r²SCAN": 0.04}, "in_r²SCAN": {"with_no_vacancy": {"distance_from_the_site_Å": 1.0, "neighbours": {"N": {"count": 2, "shortest_Å": 1.98, "mean_Å": 2.04}, "Ta": {"count": 7, "shortest_Å": 2.6, "mean_Å": 2.91}}, "charge_e": -0.14, "volume_Å³": 14.7, "moment_μB": 0.0}, "at_the_start": {"neighbours": {"N": {"count": 4, "shortest_Å": 1.97, "mean_Å": 2.04}, "Ta": {"count": 4, "shortest_Å": 2.79, "mean_Å": 3.05}}, "charge_e": 0.79, "volume_Å³": 12.7, "moment_μB": 0.0, "atoms_near": "N 0.53 -0.90 -1.67; N -1.92 -0.05 -0.60; N 1.76 1.02 0.43; N -0.19 -0.46 2.02; Ta 1.20 0.96 2.33; Ta -1.51 -0.71 -2.48; Ta -2.30 1.91 -0.73; N 2.80 -1.51 1.01; Ta -1.81 0.50 2.76; N -0.43 2.10 2.65; Ta 2.18 -1.24 -2.40; N -0.03 -3.53 0.63"}}}, {"hop": 3, "cell": 3, "between_sites_of": "Ta", "no_barrier": "From both sites the guest relaxed to within 1 Å of one place, so it makes no hop between them.", "no_binding": "The guest's places with and without the vacancy are 2.5 Å apart, so the difference between two sites would count as binding.", "doubts": ["At the start, the guest lies over 1 Å from its place in the hop of the host's own atom."], "substitution_energy_eV": {"r²SCAN": 1.95, "PBEsol": 2.24, "RPBE": 1.94}, "barrier_of_the_host's_own_atom_eV": {"r²SCAN": 0.69, "PBEsol": 0.67, "RPBE": 0.8}, "vacancy's_formation_energy_with_no_guest_eV": {"r²SCAN": 1.88, "PBEsol": 2.37, "RPBE": 1.44}, "in_r²SCAN": {"with_no_vacancy": {"distance_from_the_site_Å": 0.3, "neighbours": {"N": {"count": 4, "shortest_Å": 2.01, "mean_Å": 2.09}, "Ta": {"count": 6, "shortest_Å": 2.63, "mean_Å": 2.97}}, "charge_e": 0.59, "volume_Å³": 11.2, "moment_μB": 0.0}, "at_the_start": {"neighbours": {"N": {"count": 4, "shortest_Å": 1.94, "mean_Å": 2.01}, "Ta": {"count": 6, "shortest_Å": 2.94, "mean_Å": 3.23}}, "charge_e": 0.88, "volume_Å³": 10.9, "moment_μB": 0.0}}}, {"hop": 4, "cell": 3, "between_sites_of": "Ta", "left_the_site": "With no vacancy beside it, the guest slid 1.0 Å off the site.", "doubts": ["Some of these results are doubtful; see the notes after them."], "barrier_eV": {"r²SCAN": 0.45, "PBEsol": 0.39, "RPBE": 0.4}, "end_over_start_eV": {"r²SCAN": -0.47, "PBEsol": -0.49, "RPBE": -0.41}, "substitution_energy_eV": {"r²SCAN": 0.95, "PBEsol": 1.31, "RPBE": 0.93}, "binding_to_the_vacancy_eV": {"r²SCAN": -0.84, "PBEsol": -0.96, "RPBE": -0.77}, "activation_over_the_host's_own_atom_eV": {"r²SCAN": -0.09, "PBEsol": -0.05, "RPBE": -0.11}, "barrier_of_the_host's_own_atom_eV": {"r²SCAN": 1.38, "PBEsol": 1.4, "RPBE": 1.28}, "vacancy's_formation_energy_with_no_guest_eV": {"r²SCAN": 1.38, "PBEsol": 1.85, "RPBE": 1.02}, "log10_of_the_hop's_rate_per_s": {"100 °C": {"r²SCAN": 6.8, "PBEsol": 7.6, "RPBE": 7.5, "spread": 0.8}, "400 °C": {"r²SCAN": 9.8, "PBEsol": 10.2, "RPBE": 10.2, "spread": 0.4}}, "in_r²SCAN": {"with_no_vacancy": {"distance_from_the_site_Å": 1.0, "neighbours": {"N": {"count": 3, "shortest_Å": 1.88, "mean_Å": 2.02}, "Ta": {"count": 5, "shortest_Å": 2.7, "mean_Å": 3.02}}, "charge_e": 0.61, "volume_Å³": 13.3, "moment_μB": 0.0}, "at_the_start": {"neighbours": {"N": {"count": 3, "shortest_Å": 1.91, "mean_Å": 2.03}, "Ta": {"count": 6, "shortest_Å": 2.72, "mean_Å": 3.07}}, "charge_e": 0.62, "volume_Å³": 13.0, "moment_μB": 0.0, "atoms_near": "N 1.50 1.17 -0.21; N -1.71 -0.87 0.11; N 0.81 -1.14 -1.76; N 2.02 -0.80 1.39; Ta -1.27 -1.16 -2.11; Ta -2.17 0.55 1.58; Ta 2.65 -0.57 -0.76; N -0.61 0.04 2.84; N -1.26 2.44 1.61; Ta -1.30 -2.92 0.70; N -0.13 -2.42 2.23; N -1.61 0.64 -2.92; Ta 2.81 1.17 1.57; Ta 1.52 3.03 -0.73; Ta 1.20 -0.79 3.29"}, "at_the_top": {"neighbours": {"N": {"count": 5, "shortest_Å": 1.91, "mean_Å": 2.22}, "Ta": {"count": 6, "shortest_Å": 2.54, "mean_Å": 2.98}}, "charge_e": 0.7, "volume_Å³": 10.9, "moment_μB": 0.0, "atoms_near": "N 1.57 0.59 0.92; N -0.65 -1.08 1.67; N 0.33 0.22 -2.20; N -2.30 0.53 -0.41; N -0.28 -2.23 -0.96; Ta -1.94 -1.63 0.15; Ta 2.21 0.86 -1.26; N 1.15 2.54 -0.72; N -1.06 1.41 2.33; Ta 0.75 0.62 2.87; Ta -1.70 0.23 -2.55; Ta 0.99 -1.81 -2.41; N 2.63 -1.15 -1.50; Ta -2.62 1.89 1.06"}, "moving_most_across_the_top": "the guest", "at_the_end": {"neighbours": {"N": {"count": 3, "shortest_Å": 1.87, "mean_Å": 2.01}, "Ta": {"count": 7, "shortest_Å": 2.7, "mean_Å": 3.2}}, "charge_e": 0.64, "volume_Å³": 12.4, "moment_μB": 0.0}, "jump_Å": 4.21, "neighbours_left_behind": 8, "other_atoms_that_moved_over_1_Å": [], "band": [[0.0, 0.0], [0.6, 0.1], [1.1, 0.3], [1.5, 0.45], [2.2, 0.27], [3.0, -0.03], [3.6, -0.28], [4.2, -0.45]], "moved_with_spin": false, "rise_in_the_cell's_pressure_from_start_to_top_GPa": 0.24, "estimated_change_at_a_relaxed_volume_eV": {"barrier": 0.0}}, "notes_on_the_results": {"doubts": ["At the end, the guest lies over 1 Å from its place in the hop of the host's own atom."]}}], "run_times": ["r²SCAN relaxations and elastic bands in our DFT code, for a hop into a vacancy, 8 runs (116 atoms): 19 to 61 s each on one H200.", "searches for lower electronic states, and single points in r²SCAN, PBEsol and RPBE, in our DFT code, 14 runs (116 to 117 atoms): 42 to 170 s each on one H200.", "a search for paths on the learned potential PET-MAD-S 1.6, 4 runs (116 atoms): 61 to 796 s each on 4 vCPUs (AMD EPYC).", "r²SCAN relaxations in our DFT code, of a guest on the host's site, 4 runs (117 atoms): 225 to 246 s each on 8 vCPUs (AMD EPYC).", "r²SCAN relaxation of an element's crystal in our DFT code, 2 runs (1 atoms): 9 to 11 s each on 8 vCPUs (AMD EPYC).", "PBEsol relaxation of an element's crystal in our DFT code, 2 runs (1 atoms): 7 to 8 s each on 8 vCPUs (AMD EPYC).", "RPBE relaxation of an element's crystal in our DFT code, 2 runs (1 atoms): 8 to 9 s each on 8 vCPUs (AMD EPYC).", "searches for lower electronic states, and single points in r²SCAN, PBEsol and RPBE, in our DFT code, 2 runs (117 atoms): 46 to 49 s each on one H100."]}